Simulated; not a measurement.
{"formula": "MoSeS", "space_group": "P6_3mc", "property": "point defect", "of": {"defect": "interstitial S"}, "method": {"name": "r²SCAN+rVV10 supercell at one k-point, searched from several starting structures in PBEsol, corrected for its size, and set against HSE06's band edges", "program": "VASP 6.6.1, with our DFT code for the band edges and the permittivity, and pydefect 0.10.1 for the correction", "known_error": "This sort of defect wasn't checked systematically, but donors' levels deeper than 0.1 eV were 0.4 eV from measured ones on average, and anion vacancies' 0.6 eV; formation energies were 0.5 eV off for Schottky and Frenkel pairs, nearly all in halides, and a like calculation of neutral oxygen vacancies was 0.8 eV off."}, "notes": ["Charges from 0 to −2 were calculated, in a supercell of 54 atoms whose images lie 9.7 Å apart. There, at one mean-value k-point, away from Γ, VASP relaxed nine defect structures with PBEsol, and then, with r²SCAN+rVV10, the best at each charge that the defect held. A relaxation stops, often at its first step in the second functional, once it is predicted to gain under 4 meV more in the first or 8 meV in the second, and that gain is counted. One that runs out of steps may have up to 50 meV left. The size correction (after Kumagai and Oba) uses a static permittivity of 6.4 to 15.8 by axis."], "caution": "The crystal's structure or ground state is in some doubt; see the notes after the results.", "structure": {"cell": {"a": 3.238, "c": 12.733}, "sites": [["Mo", "2b", "1/3", "2/3", 0], ["Se", "2b", "1/3", "2/3", 0.367], ["S", "2b", "1/3", "2/3", 0.6195]], "relaxed_in": "r²SCAN+rVV10", "starting_structure": "a calculated one from the Open Quantum Materials Database"}, "values": {"host_band_gap_eV": 1.36, "stable_charges": [0, -2], "further_charges_may_be_stable": true, "transition_levels": [{"charges": "0/-2", "above_valence_band_eV": 1.27, "below_conduction_band_eV": 0.09}], "formation_energy_with_fermi_level_at_valence_band_top_eV": {"0": 3.45, "-1": 5.03, "-2": 5.99}, "formation_energy_with_fermi_level_in_mid_gap_eV": 3.45, "growth_for_these_energies": {"favours_the_defect": "most", "chemical_potentials_from_elements_at_0_K_eV": {"S": -0.35}, "in_equilibrium_with": ["the phases into which the crystal would decompose, in its place", "elemental Se", "solid MoS₂ from the Materials Project"]}, "opposite_growth": {"chemical_potentials_from_elements_at_0_K_eV": {"S": -1.49}, "in_equilibrium_with": ["the phases into which the crystal would decompose, in its place", "elemental Mo", "solid Mo₃Se₄S₂ from our own calculations"], "adds_to_formation_energy_eV": 1.13}, "capture_of_a_carrier": {"charge_before": -2, "captures": "hole", "zero_phonon_line_eV": 0.96, "relaxation_energy_eV": 0.13, "mean_phonon_energy_meV": 16, "huang_rhys_factor": null, "classical_barrier_to_nonradiative_capture_eV": 1.29, "emission_peak_if_radiative_eV": 0.83, "emission_width_at_300_K_eV": 0.2}}, "ground_state": {"method": "r²SCAN+rVV10", "program": "our DFT code", "energy_above_hull_meV_per_atom": 6, "magnetic_order": "none"}, "notes_on_the_results": {"notes": ["Aligned by the mean electrostatic potential, HSE06's valence-band top lies 0.24 eV below r²SCAN+rVV10's, and its conduction-band bottom 0.19 eV above r²SCAN+rVV10's, whose gap is 0.93 eV with the supercell's settings. Unless it is said below, a deep level stays put while those edges move, so its depth changes by that edge's shift.", "The level (0/−2) takes more than one electron at once (negative U), and there the charge −1 lies 0.31 eV higher.", "At a charge of −2, it has 3 Se at 2.56 Å and 3 S at 2.60 Å. At a charge of 0, it has 1 S at 1.97 Å and 1 Se at 2.42 Å.", "These energies put the crystal 6 meV per atom above its competing phases of other formulas, which is within the functional's error, so it is taken as level with them, which narrows the chemical potentials' range or fixes them. From its element at 0 K, whatever else that would form, it costs 0.35 eV less.", "At a charge of −2 the defect can capture a hole from the valence-band top, which frees 0.96 eV. The atoms then move, by 9.6 amu^½ Å in mass-weighted distance, and give 0.13 eV to phonons, so the emission peaks at 0.83 eV. By the forces that set off that motion, the phonons' mean energy is 16 meV, and so the Huang–Rhys factor is 8.2. That makes the band 0.11 eV wide at half its height in the cold, and 0.20 eV at 300 K. The two states' parabolas cross 1.3 eV up, which is the classical barrier to capture without light. Any error in HSE06's gap passes into these energies. This capture is at the level (−1/−2), 0.96 eV above the valence-band top and 0.40 eV below the conduction-band bottom. That isn't among the levels above, since the state at a charge of −1 misses being stable by 0.31 eV where it comes nearest. In that state, with one unpaired electron and 71% of the atoms' spin on two Mo and one S, it has 3 S at 2.35 to 2.70 Å and 3 Se at 2.44 to 2.67 Å. Stiff modes rule the phonons' mean energy, and far softer ones the atoms' motion, so that Huang–Rhys factor can't be trusted. In our tests in GaN, this method's emission peaks were 0.15 to 0.9 eV too low.", "At a charge of 0 at least one starting structure didn't settle, or rearranged the whole cell, and is left out. No run was made at a positive charge, since the search stops where PBEsol shows no level of the defect's own for more holes, so such a state isn't ruled out. That near the conduction-band bottom, and at so high a charge, (0/−2) may not lie in the gap at all, given the error of the correction for the cell's size.", "The level (0/−2) lies inside r²SCAN's own conduction band, and would leave the gap if it moved with that edge to HSE06's. Each charge's spin was chosen in PBEsol, at a k-point that splits degenerate levels, so a higher one may be the true one. Only its likeliest places were calculated, so a lower one may have been missed. Only the nearest neighbours are listed, so longer bonds may be left out.", "The remaining notes are on the crystal's structure and ground state.", "At its size, the gap in r²SCAN+rVV10 is typically 20 to 40% too narrow, by our tests, and can be under half the real one."]}, "run_times": {"this_property": ["Our DFT code, r²SCAN single point, 2 runs (6 atoms): 5 s (98 k-points) and 7 s (432 k-points) on 4 vCPUs (AMD EPYC).", "Our DFT code, r²SCAN single point with band energies, 4 runs (6 atoms): from 6 s (243 k-points, bands at 4 k-points) to 13 s (300 k-points, bands at 124 k-points) on 4 vCPUs (AMD EPYC), summing to 35 s.", "Our DFT code, HSE06 single point with band energies (6 atoms, 243 k-points, bands at 1 k-point): 30 s on 16 vCPUs (AMD EPYC).", "Our DFT code, HSE06 single point (6 atoms, 243 k-points): 23 s on 16 vCPUs (AMD EPYC).", "Our DFT code, r²SCAN DFPT Γ-point phonons, permittivity and Born charges with their ground state (6 atoms, 243 k-points, further k-points of its own for the field's response): 23 s on 16 vCPUs (AMD EPYC).", "pydefect, finite-size charge corrections, 8 runs: 2 to 3 s each on 4 vCPUs, summing to 22 s.", "Its runs, timed or not, include those on the perfect crystal, and any on an element, but not those behind its hull of competing phases."]}}